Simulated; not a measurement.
{"formula": "Ru5Si3", "space_group": "Cm", "property": "relaxed structure and formation energy", "method": {"name": "r²SCAN", "program": "dft", "known_error": "On alloys and other crystals with few anions or none in our tests, it missed measured formation enthalpies by 0.05 eV per atom and volumes by 1.5% on average. Its competing phases and elements may have used any of our builds. Put on one zero, their energies agreed within 0.13 meV per atom in nine of ten, but about one magnetic run in fifty ended in another state."}, "notes": ["A learned potential took the relaxation's first steps, and DFT finished it. No distortion of lower symmetry was looked for, except any that an order of spins or orbitals brings, so the crystal may be unstable against one.", "The hull is built from a list of measured and predicted phases of these elements, in the same method. Most of those were relaxed by a learned potential and then loosely by DFT, which in a few left the potential's cell as it was.", "In our tests the cohesive energies of 22 transition metals missed by 0.4 eV per atom on average, and a compound carries its elements' errors in proportion.", "The states at the Fermi level are averaged over about 0.1 eV.", "A label such as Ru1 counts that element's sites, in the structure's order.", "The formation energy is relative to hcp Ru and diamond Si."], "caution": "Some of these results are doubtful; see the notes after them.", "values": {"formation_energy_eV_per_atom": -0.416, "energy_above_hull_meV_per_atom": 79, "cohesive_energy_eV_per_atom": 6.1, "band_gap_eV": 0.0, "states_at_fermi_level_per_eV_per_atom": 0.57, "unenhanced_sommerfeld_coefficient_mJ_per_K2_per_mol_of_atoms": 1.34, "density_g_per_cm3": 9.3, "volume_Å3_per_atom": 13.16, "magnetic_order": "ferromagnetic", "kind_of_order_is_decided_in_this_method": false, "net_moment_μB_per_formula_unit": 0.18, "dimensions_of_bonding": 3, "is_polar": true, "nearest_neighbours_Å": {"Ru–Si": 2.34}, "neighbours": {"Ru1": "4 Si (1 at 2.34, 2 at 2.47 and 1 at 2.62 Å) and 8 Ru at 2.51 to 2.97 Å", "Ru2": "4 Si (1 at 2.42, 2 at 2.46 and 1 at 2.54 Å) and 10 Ru at 2.51 to 3.22 Å", "Ru3, Ru4 and Ru5": "5 Si at 2.39 to 2.60 Å and 9 Ru at 2.68 to 3.22 Å [more Si from 3.16 Å]", "Ru6": "5 Si at 2.38 to 2.60 Å and 8 Ru at 2.75 to 3.07 Å", "Si1 and Si4": "8 Ru at 2.42 to 2.62 Å", "Si2": "8 Ru at 2.34 to 2.55 Å", "Si3": "8 Ru at 2.38 to 2.47 Å and 2 Si at 2.51 Å"}, "lowest_mixture_of_other_formulas": [{"formula": "RuSi", "space_group": "P2_13", "share_of_atoms": 0.75, "formation_energy_eV_per_atom": -0.66, "structure_is_from": "the Materials Project"}, {"formula": "Ru", "share_of_atoms": 0.25}], "energy_above_that_mixture_meV_per_atom": 79}, "structure": {"cell": {"a": 5.013, "b": 12.946, "c": 6.924, "beta": 110.39}, "sites": [["Ru", "2a", 0, 0, 0], ["Ru", "2a", 0.4729, 0, 0.9493], ["Ru", "4b", 0.052, 0.1796, 0.7567], ["Ru", "4b", 0.269, 0.1849, 0.1758], ["Ru", "4b", 0.3413, 0.3963, 0.3267], ["Ru", "4b", 0.4743, 0.1061, 0.5976], ["Si", "2a", 0.0569, 0, 0.6377], ["Si", "2a", 0.4086, 0, 0.297], ["Si", "4b", 0.1688, 0.25, 0.4657], ["Si", "4b", 0.2311, 0.3366, 0.9641]], "relaxed_in": "r²SCAN", "before_relaxation": {"source": "a calculated one from the Alexandria database", "space_group": "Cm", "cell": {"a": 5.061, "b": 13.027, "c": 6.973, "beta": 110.4}, "sites": [["Ru", "2a", 0, 0, 0], ["Ru", "2a", 0.4718, 0, 0.9485], ["Ru", "4b", 0.0552, 0.1789, 0.7569], ["Ru", "4b", 0.2718, 0.1845, 0.1754], ["Ru", "4b", 0.3437, 0.3964, 0.3257], ["Ru", "4b", 0.478, 0.1061, 0.5981], ["Si", "2a", 0.0568, 0, 0.6371], ["Si", "2a", 0.4095, 0, 0.2968], ["Si", "4b", 0.171, 0.2499, 0.4657], ["Si", "4b", 0.2314, 0.3369, 0.9638]]}}, "notes_on_the_results": {"notes": ["Another structure of this formula, one from the Materials Project in space group Pbam, lies 41 meV per atom below the crystal. That structure has a formation energy of −0.457 eV per atom and 12.9 Å³ per atom, and is listed with 16 atoms in its primitive cell. On its own mesh of k-points, that structure's gap is zero in r²SCAN. The Materials Project or the COD lists a sample in that space group.", "The magnetic order is undecided, since the lowest states are too close to rank with confidence. DFT often gives a metal weak moments that the real one lacks, so this one's may not be real."]}, "run_times": {"relaxation_and_ground_state": ["The learned potential PET-MAD, first guess at the structure, which DFT may not use (16 atoms): 12 s on 4 vCPUs (AMD EPYC).", "r²SCAN single point (16 atoms, 48 k-points, spin-polarised): 62 s on 4 vCPUs (Intel Xeon).", "r²SCAN single point, 17 runs: from 7 s (16 atoms, 192 k-points, light settings) to 2.1 min (32 atoms, 96 k-points, spin-polarised, light settings) on 16 vCPUs, summing to 17 min.", "r²SCAN relaxation, 2 runs (16 atoms, 192 k-points): 14 s (5 steps) and 3.1 min (spin-polarised, 7 steps) on 16 vCPUs.", "r²SCAN single point with band energies (16 atoms, 480 k-points, bands at 330 k-points, spin-polarised): 4.6 min on 16 vCPUs (Intel Xeon).", "Together these used 6.9 vCPU-hours."]}}